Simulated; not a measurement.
{"formula": "Ba3In2O6", "space_group": "I4/mmm", "property": "quasiparticle band gap", "method": {"name": "G₀W₀ from r²SCAN, without phonons or spin–orbit coupling, but for the values that name the coupling", "program": "dft", "known_error": "In our tests on 25 oxides such as SnO₂, CaO and LaAlO₃, G₀W₀ from r²SCAN missed 12 measured band gaps by 0.4 eV on average, either way, and lay 0.3 above 13 edges of absorption."}, "notes": ["For the gap with spin–orbit coupling, each band edge is moved as the coupling moves it in r²SCAN.", "Excitons absorb light below this gap: by some tens of meV in a covalent semiconductor, by up to several tenths of an eV in an oxide, and by 1 to 4 eV where molecular ions or separate groups, such as NO₂⁻ or VO₄³⁻, hold them.", "The DFT code gives the quasiparticle levels, and our own scripts extrapolate them in plane waves and k-points and interpolate them onto a denser mesh of k-points.", "Coordinates of k are in the reciprocal axes of the conventional cell."], "structure": {"cell": {"a": 4.203, "c": 21.652}, "sites": [["Ba", "2a", 0, 0, 0], ["Ba", "4e", 0, 0, 0.1831], ["In", "4e", 0, 0, 0.3977], ["O", "4e", 0, 0, 0.3016], ["O", "8g", 0, 0.5, 0.084]], "relaxed_in": "r²SCAN", "starting_structure": "a measured one from the Crystallography Open Database"}, "values": {"band_gap_eV": 2.51, "gap_type": "indirect", "valence_top_at": "zone-boundary point k = (0.5, 0.5, 0.5)", "conduction_bottom_at": "Γ", "least_direct_gap_eV": 3.11, "least_direct_gap_at": "Γ", "numerical_error_eV": 0.11, "quasiparticle_weight_at_valence_top": 0.76, "quasiparticle_weight_at_conduction_bottom": 0.82, "gap_between_the_same_states_in_r²SCAN_eV": 1.36, "gap_between_the_same_states_with_bare_exchange_eV": 8.5, "band_gap_with_spin_orbit_eV": 2.51, "least_direct_gap_with_spin_orbit_eV": 3.08}, "measured": ["Measured: band gap 2.8 eV (tetragonal, powder)."], "ground_state": {"method": "r²SCAN", "program": "dft", "energy_above_hull_meV_per_atom": 0, "band_gap_eV": 1.36, "magnetic_order": "none"}, "notes_on_the_results": {"notes": ["On 147 k-points, with the screening and the empty bands cut off at 100 eV, G₀W₀'s gap is an unconverged 1.96 eV. Extrapolating the mesh, from 72 and 147 points, changes that by +0.02 eV. Extrapolating the basis, by runs with harder PAW files and cutoffs of up to 260 eV on a coarser mesh, and by a remainder that is fitted to higher cutoffs in small cells, changes it by +0.54 eV. An edge lies between the mesh's points, where the correction is interpolated. The numerical error is about ±0.11 eV, mostly from the basis.", "Spin–orbit coupling changes r²SCAN's gap by under 0.02 eV."]}, "run_times": {"this_property": ["G₀W₀@r²SCAN quasiparticle energies with their ground state, 3 runs (11 atoms): from 7.2 min (72 k-points, 480 bands, 100 eV screening cutoff) to 25 min (147 k-points, 480 bands, 100 eV screening cutoff) on 16 vCPUs, summing to 51 min.", "G₀W₀@r²SCAN quasiparticle energies with their ground state, 3 runs (11 atoms, 16 k-points): from 2.5 min (480 bands, 100 eV screening cutoff) to 18 min (974 bands, 165 eV screening cutoff) on 4 vCPUs (Intel Xeon), summing to 26 min.", "r²SCAN single point with band energies, 2 runs (11 atoms, 64 k-points): 3 s (bands at 1 k-point) and 10 s (bands at 30 k-points) on 4 vCPUs.", "r²SCAN+SOC single point with band energies (11 atoms, 64 k-points, with a search for the band edges): 66 s on 16 vCPUs (Intel Xeon).", "Together these used 16 vCPU-hours."]}}